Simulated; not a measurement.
{"formula": "BaAg2Al2", "space_group": "I4/mmm", "property": "plasma frequency and Fermi velocity", "method": {"name": "r²SCAN", "program": "The DFT code and BoltzTraP2 26.3.1", "known_error": "In our tests on 28 metals, its plasma frequencies missed the measured ones by 13% in the median and were mostly too high, most of all in the magnets Fe and FeSn, at 1.7 and 2.6 times the measured."}, "notes": ["BoltzTraP2 interpolated the bands from 1066 irreducible k-points. The sums over the Fermi surface are at 300 K, without spin–orbit coupling. The plasma frequency is Drude's, unscreened. All electrons are taken to have one mean free path λ, which isn't calculated. Correlations that make electrons heavier are left out."], "structure": {"cell": {"a": 4.479, "c": 11.937}, "sites": [["Ba", "2a", 0, 0, 0], ["Ag", "4e", 0, 0, 0.3693], ["Al", "4d", 0, 0.5, 0.25]], "relaxed_in": "r²SCAN", "starting_structure": "a calculated one from the Open Quantum Materials Database"}, "values": {"plasma_frequency_eV": 5.14, "rms_fermi_velocity_1e5_m_per_s": 6.68, "resistivity_times_mean_free_path_1e-16_ohm_m2": 13.4, "lowest_plasma_frequency_eV": 3.66, "highest_plasma_frequency_eV": 5.73, "resistivity_times_mean_free_path_along_best_axis_1e-16_ohm_m2": 10.8, "resistivity_times_mean_free_path_along_worst_axis_1e-16_ohm_m2": 26.0}, "ground_state": {"method": "r²SCAN", "program": "dft", "energy_above_hull_meV_per_atom": 88, "magnetic_order": "none"}, "notes_on_the_results": {"notes": ["The plasma frequency is 5.73 eV in the ab plane and 3.66 along c, with a root mean square of 5.14. On their own k-mesh, these sums have 0.54 states per eV and atom at the Fermi level.", "The resistivity times λ is 10.8 × 10⁻¹⁶ Ω m² in the ab plane and 26.0 along c, with a harmonic mean of 13.4."]}, "run_times": {"this_property": ["r²SCAN single point with band energies, 5 runs (5 atoms, 400 k-points): from 11 s (bands at 87 k-points) to 17 s (bands at 320 k-points) on 4 vCPUs (AMD EPYC), summing to 75 s.", "r²SCAN single point with band energies, 2 runs (5 atoms, 400 k-points): 7 s (bands at 444 k-points) and 10 s (bands at 1,066 k-points) on 16 vCPUs (AMD EPYC).", "BoltzTraP2, band interpolation and Boltzmann transport, 4 runs (5 atoms, 5 bands): from 11 s (87 irreducible k-points) to 15 s (1,066 irreducible k-points) on 4 vCPUs (AMD EPYC), summing to 50 s.", "Together these used 13 vCPU-minutes."]}}